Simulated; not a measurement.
{"formula": "Ba2Ag2NiO2Se2", "space_group": "I4/mmm", "property": "barrier to an ion's migration", "of": {"ion": "Ag", "charge": 1, "mechanism": "vacancy", "path": "the easiest"}, "method": {"name": "HSE06 in a supercell, on paths from nudged elastic bands in the learned potential PET-OMat", "program": "The DFT code, with UPET 0.3.1 and ASE 3.30 for the paths", "known_error": "In our tests on 21 barriers of charged defects in insulators, nearly all of them vacancies, HSE06 missed the measured one by 0.16 eV on average and was too low in 17, where r²SCAN missed by 0.13 eV; none of those tests was on a magnet."}, "notes": ["The barrier is the least energy, above the lowest form of one isolated vacancy, at which the hops that were found join into an endless path. The energy to make the vacancy, its binding to other defects, and zero-point motion are left out.", "The supercell has 72 atoms and repeats every 11.9 Å, with the crystal's lattice held. The vacancy is made by removing Ag⁺, against a uniform background charge, so no polaron goes with it. The lattice is r²SCAN's, and HSE06's own could give another barrier. The potential has no notion of charge, so its own energies may be those of another charge.", "Each energy has its own size correction, for the strain between the defect and its periodic copies, which the potential finds in a cell of 288 atoms.", "HSE06 samples the supercell's whole zone with a mesh of 4 k-points.", "The search follows a limited number of forms and hops, and can miss a lower path.", "Fixed settings of the search for hops, unless a run says otherwise: BFGS relaxes the defect's forms to 0.015 eV/Å or for 150 steps, whichever comes first. Each hop is first relaxed halfway along, in up to 5 of the roomiest ways past the atoms in between. Only hops that may bear on a barrier, and a few more, get a band, by one of those ways. Another way gets one only if its middle lies below that band's top, so a lower way can be missed. A band starts with 5 to 9 images between its ends, and has springs of 1 eV/Å² and the improved tangent. FIRE moves it to 0.3 eV/Å or for 25 steps, and then, with its top image climbing and looser limits for the others, to 0.04 eV/Å or for 80 steps. A band that passes a resting place is split there. A top image that hasn't settled is then moved on its own, by BFGS. A hop is given up if its ends relax to other places, if over 0.12 eV/Å is left on its top image, or if an atom jumps over 2.2 Å between images. In a larger cell BFGS relaxes each form and saddle to 0.01 eV/Å or for 110 steps, with a saddle kept from moving along its unstable mode, or along its band if none is found. It counts as lost there if its fastest atom's distance to one of its 4 nearest neighbours changes by over 0.3 Å. Any band still running 120 minutes into the search is stopped, and so is any relaxation at 180 minutes.", "Fixed settings of the denser bands in PET-OMat: up to 12 hops that still have no saddle, and may decide the easiest path or the barrier that was asked for, get such bands from two starts, and keep the lower. Those have 7 to 35 images between their ends, whatever number the run has set, and springs of 5 eV/Å². FIRE moves them whole for up to 250 steps, and only then do their top images climb, by BFGS. They are given up 220 minutes into the search, and in this potential the search's other two limits on time are 180 minutes longer than usual.", "Fixed settings of DFT's correction of a hop: it takes up to 10 quasi-Newton steps, which start from the potential's force constants and move no atom over 0.2 Å. They end once the next is predicted to change the energy by under 0.02 eV, or 0.06 after the last that is allowed, and that change is added. A saddle whose first forces reach 0.15 eV/Å (rms) is also tested by a step off it, if any step is left. HSE06 takes its own such steps after the semilocal functional's, from that one's geometry and force constants wherever it has settled the cell.", "The remaining notes are on the crystal's structure and ground state.", "r²SCAN can choose the wrong magnetic order, or give one to a crystal that really has none."], "caution": "Some of these results are doubtful; see the notes after them.", "structure": {"cell": {"a": 4.218, "c": 20.013}, "sites": [["Ag", "4d", 0, 0.5, 0.25], ["Ba", "4e", 0, 0, 0.4143], ["Ni", "2a", 0, 0, 0], ["O", "4c", 0, 0.5, 0], ["Se", "4e", 0, 0, 0.161]], "relaxed_in": "r²SCAN", "starting_structure": "a calculated one from the Open Quantum Materials Database"}, "values": {"barrier_eV": 0.15, "path_crosses_the_crystal": "in the ab plane", "hops_calculated_in_DFT": [{"between": "two Ag sites", "length_Å": 2.98, "direction": "along ⟨110⟩", "saddle_above_the_lowest_form_eV": 0.15}], "neighbours_of_the_moving_ion": {"at_the_limiting_saddle": "2 Se at 2.48 Å and 2 Ba at 3.63 Å", "nearest_other_atom_there": "Ag at 3.20 Å", "nearest_Se_there_had_they_not_moved": "2.32 Å", "nearest_Se_when_it_is_on_its_lattice_site": "4 at 2.76 Å"}, "size_correction_in_the_barrier_eV": -0.01, "by_the_learned_potential_alone": {"barrier_eV": 0.16, "energies_along_the_limiting_hop_without_size_correction_eV": [0.0, 0.07, 0.15, 0.17, 0.15, 0.07, 0.0], "limiting_hop_bows_by_Å": 0.0}}, "ground_state": {"method": "r²SCAN", "program": "dft", "energy_above_hull_meV_per_atom": 62, "magnetic_order": "antiferromagnetic"}, "notes_on_the_results": {"notes": ["The potential's own figures, the neighbours at the saddle and the size corrections come from structures that the learned potential PET-OMat relaxed and DFT didn't. The potential was trained on PBE, and has no notion of charge.", "For the saddle, DFT's energy is that of a structure which the potential relaxed and DFT didn't, since DFT's forces on it were already small.", "For comparison, r²SCAN by the DFT code puts the limiting saddle 0.14 eV above the same form of the vacancy, with the same correction for the cell's size, where HSE06 has 0.15. r²SCAN's forces were already small for the vacancy and the saddle, which it left as the potential had relaxed them.", "The supercell's net moment is 0.0 μB with the vacancy at rest, and 0.0 at the saddle. Each was started from one pattern of spins, and other states of the spins or orbitals, which weren't searched, could shift the barrier.", "On the vacancy as the potential had relaxed it, HSE06 found forces of 0.04 eV/Å (rms), and took 1 step, which moved atoms by up to 0.06 Å. On the saddle as the potential had relaxed it, HSE06 found forces of 0.04 eV/Å (rms), for which the change from relaxing, under 0.02 eV, was only estimated.", "Of 2 candidate hops, the potential has a finished band for 1. Those with no finished band include one of 4.22 Å along a, whose roughly relaxed middle lies at 1.46 eV.", "To the potential this lattice is squeezed, with a mean pressure of 2.1 GPa, which can shift its own values. PET-OMat learned the oxides and fluorides of Ni with a Hubbard U. PET-OMat takes no spins as input, and learned mostly from parallel ones.", "In the supercell the potential has 0.17 eV for the saddle that limits its own easiest path, and on the same structures, with no atom moved, a second potential, MACE-MPA-0, has 0.14 eV.", "The remaining notes are on the crystal's structure and ground state.", "Without a U, the gap in r²SCAN of a compound with moments on an open d shell can be several times too narrow."]}, "run_times": {"this_property": ["PBEsol+U single point, 4 runs (18 atoms, 15 k-points, spin-polarised): 15 to 18 s each on 4 vCPUs (AMD EPYC), summing to 65 s.", "PBEsol+U search for the lowest filling of the orbitals (18 atoms, 15 k-points, spin-polarised, light settings): 99 s on 4 vCPUs (AMD EPYC).", "HSE06 single point, 2 runs (18 atoms, 9 k-points, spin-polarised): 24 s each on 16 vCPUs (AMD EPYC).", "HSE06 single point, 3 runs (71 atoms, 4 k-points, spin-polarised, charged cell): 4.4 to 6.7 min each on 32 vCPUs (AMD EPYC), summing to 17 min.", "r²SCAN single point (18 atoms, 9 k-points, spin-polarised): 14 s on 4 vCPUs (AMD EPYC).", "r²SCAN single point, 2 runs (71 atoms, 4 k-points, spin-polarised, charged cell): 53 s each on 16 vCPUs (AMD EPYC).", "The learned potential PET-OMat, relaxations and nudged elastic bands for a vacancy's hops, then single points of the smaller cell in MACE-MPA-0 (71 atoms, at least 1 path, minima and saddles relaxed again with 287 atoms): 62 s on 16 vCPUs (AMD EPYC).", "The learned potential PET-OMat, finite-difference Hessian to precondition DFT's steps, 2 runs (71 atoms): 31 to 37 s each on 4 vCPUs (Intel Xeon).", "Together these used 10 vCPU-hours."]}}